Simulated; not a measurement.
{"formula": "Sr2ZnAl3", "space_group": "Cm", "property": "surface energy and work function", "of": {"face": "(2 0 -1)", "terminations": ["Sr, with Al at 0.17 Å and Al at 1.15 Å beneath it as cut", "Sr, with Al at 0.20 Å and Zn at 1.13 Å beneath it as cut"]}, "method": {"name": "r²SCAN on a slab", "program": "dft", "known_error": "In our r²SCAN tests, work functions were 0.2 eV too low on average and up to 0.7 (37 faces of 16 crystals), and five elements' mean surface energies within 21% of measurement; compounds' are untested."}, "notes": ["The surface stress is rough: in our test on one face of a metal, it went from 0.8 to 1.9 N/m with the mesh and the thickness.", "The cut breaks 18.8 Sr–Al (3.37 to 3.57 Å), 7.5 Sr–Sr (3.94 Å), 3.8 Al–Al (2.81 Å) and 3.8 Sr–Zn (3.35 Å) bonds per nm², for the two new faces together.", "The slab's two sides differ, so its energy and stress are their means, and any pair of numbers is in the order of the terminations.", "The slab is bare and stoichiometric. A learned potential (PET-OMat) chose its cut and starting positions, from which r²SCAN relaxed it, with its middle held. A reconstruction may have been missed, and no other thickness was tried."], "values": {"mean_surface_energy_J_per_m2": 0.61, "work_function_eV": [2.51, 2.44], "mean_tensile_surface_stress_averaged_over_directions_N_per_m": 0.7, "outer_atoms_move_out_from_slab_middle_A": [{"Sr": 0.03}, {"Sr": 0.1}]}, "structure": {"cell": {"a": 11.138, "b": 4.716, "c": 7.862, "beta": 134.24}, "sites": [["Sr", "2a", 0, 0, 0], ["Sr", "2a", 0.1045, 0, 0.6078], ["Zn", "2a", 0.3862, 0, 0.57], ["Al", "2a", 0.3915, 0, 0.2116], ["Al", "2a", 0.7121, 0, 0.0287], ["Al", "2a", 0.7172, 0, 0.3987]], "relaxed_in": "r²SCAN", "starting_structure": "a calculated one from the Alexandria database", "slab": {"atoms": 18, "thickness_A": 16.7, "surface_cell": {"a": 4.72, "b": 6.11, "gamma": 112.7}}}, "ground_state": {"method": "r²SCAN", "program": "dft", "energy_above_hull_meV_per_atom": 13, "magnetic_order": "none"}, "run_times": {"this_property": ["The learned potential PET-OMat, first guess at the structure, which DFT may not use (6 atoms): 8 s on 4 vCPUs (AMD EPYC).", "The learned potential PET-OMat, screening and relaxations of candidate slabs, 3 runs (at most 112 atoms): from 18 s (1 face) to 1.8 min (16 faces) on 16 vCPUs, summing to 2.6 min.", "r²SCAN relaxation in a fixed cell, 3 runs (cell with vacuum): from 13 s (18 atoms, 64 k-points, 4 steps) to 41 s (30 atoms, 25 k-points, 5 steps) on 16 vCPUs, summing to 83 s.", "r²SCAN single point, 6 runs: from 16 s (6 atoms, 1,372 k-points) to 52 s (18 atoms, 144 k-points, cell with vacuum) on 16 vCPUs, summing to 3.9 min.", "Together these used 2.1 vCPU-hours.", "These runs were for 3 cuts of its faces together."]}}